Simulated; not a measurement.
{"formula": "Nb2FeCo9", "space_group": "P4/mmm", "property": "relaxed structure and formation energy", "method": {"name": "r²SCAN", "program": "dft", "known_error": "On magnetic metals in our tests, it missed measured formation enthalpies by 0.08 eV per atom and volumes by 2% on average. Its competing phases and elements may have used any of our builds. Put on one zero, their energies agreed within 0.13 meV per atom in nine of ten, but about one magnetic run in fifty ended in another state."}, "notes": ["A learned potential took the relaxation's first steps, and DFT finished it. No distortion of lower symmetry was looked for, except any that an order of spins or orbitals brings, so the crystal may be unstable against one.", "The hull is built from a list of measured and predicted phases of these elements, in the same method. Most of those were relaxed by a learned potential and then loosely by DFT, which in a few left the potential's cell as it was.", "In our tests the cohesive energies of 22 transition metals missed by 0.4 eV per atom on average, and a compound carries its elements' errors in proportion.", "The states at the Fermi level are averaged over about 0.1 eV.", "A label such as Co1 counts that element's sites, in the structure's order.", "The formation energy is relative to bcc Nb, ferromagnetic bcc Fe and ferromagnetic fcc Co (lower in r²SCAN than its usual form).", "Our list of phases has no other structure of this formula, so none was compared.", "r²SCAN puts the magnetic metals Cr, Fe and Co too low in energy beside many of their compounds, so one that has been made can seem unstable, most of all where that element is among its competing phases. In our tests, the formation energies of CoSb, Co₂P, Zr₂Co, HfCo₂, FeGe, FeSi and Cr₃Si lay about 0.1 to 0.2 eV per atom above measured ones, but those of Pt's alloys with Cr or Fe (CrPt₃, FePt, FePt₃ and Fe₃Pt) lay about as far below.", "r²SCAN can give a metal moments that are too large, or that the real one lacks, and can choose the wrong order."], "values": {"formation_energy_eV_per_atom": 0.005, "energy_above_hull_meV_per_atom": 84, "cohesive_energy_eV_per_atom": 5.0, "band_gap_eV": 0.0, "states_at_fermi_level_per_eV_per_atom": 0.47, "unenhanced_sommerfeld_coefficient_mJ_per_K2_per_mol_of_atoms": 1.1, "density_g_per_cm3": 9.14, "volume_Å3_per_atom": 11.69, "magnetic_order": "ferromagnetic", "kind_of_order_is_decided_in_this_method": true, "net_moment_μB_per_formula_unit": 12.31, "dimensions_of_bonding": 3, "is_polar": false, "nearest_neighbours_Å": {"Co–Co": 2.48, "Fe–Co": 2.48, "Nb–Co": 2.54}, "neighbours": {"Nb": "12 Co (8 at 2.54 and 4 at 2.64 Å) [cuboctahedron]", "Fe": "12 Co (8 at 2.48 and 4 at 2.54 Å) [cuboctahedron]", "Co1": "8 Co at 2.48 Å and 4 Fe at 2.54 Å [cuboctahedron]", "Co2": "4 Nb at 2.54 Å and 8 Co (4 at 2.54 and 4 at 2.56 Å) [cuboctahedron]", "Co3": "4 Nb at 2.54 Å and 8 Co (4 at 2.56 and 4 at 2.61 Å) [cuboctahedron]", "Co4": "2 Fe at 2.48 Å, 8 Co (2 at 2.48, 4 at 2.54 and 2 at 2.61 Å) and 2 Nb at 2.64 Å [cuboctahedron]"}, "shortest_distances_of_other_pairs_Å": {"Nb–Nb": 3.58, "Fe–Fe": 3.6, "Nb–Fe": 3.64}, "lowest_mixture_of_other_formulas": [{"formula": "Co", "share_of_atoms": 0.472}, {"formula": "NbCo", "space_group": "Pm-3m", "share_of_atoms": 0.333, "formation_energy_eV_per_atom": -0.127, "structure_is_from": "the Materials Project"}, {"formula": "Fe3Co4", "space_group": "I4/mmm", "share_of_atoms": 0.194, "formation_energy_eV_per_atom": -0.189, "structure_is_from": "Alexandria"}], "energy_above_that_mixture_meV_per_atom": 84}, "structure": {"cell": {"a": 3.595, "c": 10.849}, "sites": [["Nb", "2g", 0, 0, 0.3352], ["Fe", "1a", 0, 0, 0], ["Co", "1c", 0.5, 0.5, 0], ["Co", "2e", 0, 0.5, 0.5], ["Co", "2h", 0.5, 0.5, 0.332], ["Co", "4i", 0, 0.5, 0.157]], "relaxed_in": "r²SCAN", "before_relaxation": {"source": "a calculated one from the Alexandria database", "space_group": "P4/mmm", "cell": {"a": 3.628, "c": 10.832}, "sites": [["Nb", "2g", 0, 0, 0.3309], ["Fe", "1a", 0, 0, 0], ["Co", "1c", 0.5, 0.5, 0], ["Co", "2e", 0, 0.5, 0.5], ["Co", "2h", 0.5, 0.5, 0.3306], ["Co", "4i", 0, 0.5, 0.1562]]}}, "run_times": {"relaxation_and_ground_state": ["The learned potential PET-OMat, first guess at the structure, which DFT may not use (12 atoms): 14 s on 4 vCPUs (AMD EPYC).", "r²SCAN single point, 2 runs (12 atoms, spin-polarised): 43 s (100 k-points) and 92 s (256 k-points, light settings) on 4 vCPUs (Intel Xeon).", "r²SCAN single point, 3 runs (24 atoms, 128 k-points, spin-polarised, light settings): 1.9 to 4.6 min each on 16 vCPUs, summing to 9.3 min.", "r²SCAN relaxation, 4 runs (spin-polarised): from 11 s (12 atoms, 300 k-points, 6 steps) to 1.8 min (24 atoms, 128 k-points, 7 steps) on 16 vCPUs, summing to 2.9 min.", "r²SCAN single point, 18 runs (12 atoms, 256 k-points, light settings): from 15 s to 57 s (both of those: spin-polarised) on 4 vCPUs, summing to 9.0 min.", "r²SCAN single point, 10 runs (spin-polarised): from 8 s (12 atoms, 588 k-points) to 2.2 min (24 atoms, 128 k-points, light settings) on 16 vCPUs, summing to 7.5 min.", "r²SCAN single point with band energies (12 atoms, 588 k-points, bands at 170 k-points, spin-polarised): 14 s on 16 vCPUs (AMD EPYC).", "Together these used 6.1 vCPU-hours."]}}